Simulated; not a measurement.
{"formula": "Ca2TiMoO6", "space_group": "P2_1/c", "property": "magnetic ground state among collinear orders", "method": {"name": "r²SCAN+U (U = 1.4 eV on Ti and 2.7 eV on Mo)", "program": "dft", "known_error": "On oxides and halides with a U in our tests, it told rightly whether a magnet has a net moment or is an antiferromagnet in 158 of 184, missed measured ordered moments by 0.3 μB on average, and gave an order to 10 of 11 that really have none. Its competing phases and elements may have used any of our builds. Put on one zero, their energies agreed within 0.13 meV per atom in nine of ten, but about one magnetic run in fifty ended in another state."}, "notes": ["The moments are spins alone, and a site's is that within a sphere whose radius is about 0.4 of its atom's shortest bond. That holds only a third to three quarters of a 4d or 5d ion's spin.", "A label such as O2 counts that element's sites, in the structure's order.", "The gap in r²SCAN+U may be too narrow, but a U on Mo or W can also open a gap in a crystal that is really a metal."], "caution": "Some of these results are doubtful; see the notes after them.", "structure": {"cell": {"a": 5.43, "b": 5.557, "c": 9.441, "beta": 125.55}, "sites": [["Ca", "4e", 0.2624, 0.048, 0.7489], ["Ti", "2a", 0, 0, 0], ["Mo", "2d", 0.5, 0, 0.5], ["O", "4e", 0.1597, 0.0254, 0.2476], ["O", "4e", 0.2448, 0.7167, 0.0489], ["O", "4e", 0.3388, 0.2065, 0.0454]], "relaxed_in": "r²SCAN+U (U = 1.4 eV on Ti and 2.7 eV on Mo)", "starting_structure": "a guess, made by putting other elements into a known structure and scaling its cell"}, "values": {"magnetic_order": "antiferromagnetic", "kind_of_order_is_decided_in_this_method": true, "net_moment_μB_per_formula_unit": 0.0, "site_moments_μB": {"Ti": [0.04, -0.04, 0.0], "Mo": [1.06, -1.06, 1.03, -1.03], "O2": [0.03, -0.03]}, "list_of_orders": [{"order": "the ground state's order (spins opposed in all of the Mo–Mo pairs at 5.43 Å, half at 5.45 Å, half at 5.48 Å and all at 5.56 Å)", "energy_meV_per_magnetic_atom": -6.8}, {"order": "spins opposed in none of the Mo–Mo pairs at 5.43 Å, half at 5.45 Å, half at 5.48 Å and all at 5.56 Å", "energy_meV_per_magnetic_atom": -4.4}, {"order": "spins opposed in all of the Mo–Mo pairs at 5.43 Å, none at 5.45 Å, all at 5.48 Å and none at 5.56 Å", "energy_meV_per_magnetic_atom": -2.1}, {"order": "spins opposed in all of the Mo–Mo pairs at 5.43 Å, all at 5.45 Å, none at 5.48 Å and none at 5.56 Å", "energy_meV_per_magnetic_atom": -2.0}, {"order": "parallel spins", "energy_meV_per_magnetic_atom": 0}]}, "ground_state": {"method": "r²SCAN+U", "program": "dft", "energy_above_hull_meV_per_atom": 4}, "notes_on_the_results": {"notes": ["By their coarse meshes of k-points, the list's energies can be several meV off.", "Spins are opposed in all of the Mo–Mo pairs at 5.43 Å and in half at 5.45 Å. The spins form alternating (1 1 −1) layers, 3.9 Å apart.", "This is the lowest state found from nine collinear starts. The list's distances and energies, per Mo, are from rougher runs with fewer k-points, on the structure relaxed from parallel spins. With the two compared states relaxed and with the full k-points, this state lies 7.1 meV per Mo below parallel spins. The list leaves out further states, from −0.4 up.", "The electrons with a U may settle in several states, and this is the lowest that a search found in this cell."]}}